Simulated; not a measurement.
{"formula": "Zr3RuRh2", "space_group": "P4/mmm", "property": "relaxed structure and formation energy", "method": {"name": "r²SCAN", "program": "dft", "known_error": "On alloys and other crystals with few anions or none in our tests, it missed measured formation enthalpies by 0.05 eV per atom and volumes by 1.5% on average. Its competing phases and elements may have used any of our builds. Put on one zero, their energies agreed within 0.13 meV per atom in nine of ten, but about one magnetic run in fifty ended in another state."}, "notes": ["A learned potential took the relaxation's first steps, and DFT finished it. No distortion of lower symmetry was looked for, except any that an order of spins or orbitals brings, so the crystal may be unstable against one.", "The hull is built from a list of measured and predicted phases of these elements, in the same method. Most of those were relaxed by a learned potential and then loosely by DFT, which in a few left the potential's cell as it was.", "In our tests the cohesive energies of 22 transition metals missed by 0.4 eV per atom on average, and a compound carries its elements' errors in proportion.", "The states at the Fermi level are averaged over about 0.1 eV.", "A label such as Zr1 counts that element's sites, in the structure's order.", "The formation energy is relative to ω-Zr (lower in r²SCAN than its usual form), hcp Ru and fcc Rh.", "Our list of phases has no other structure of this formula, so none was compared."], "structure": {"cell": {"a": 3.269, "c": 9.841}, "sites": [["Zr", "1a", 0, 0, 0], ["Zr", "2g", 0, 0, 0.3346], ["Ru", "1d", 0.5, 0.5, 0.5], ["Rh", "2h", 0.5, 0.5, 0.1672]], "relaxed_in": "r²SCAN", "before_relaxation": {"source": "a calculated one from the Alexandria database", "space_group": "P4/mmm", "cell": {"a": 3.301, "c": 9.824}, "sites": [["Zr", "1a", 0, 0, 0], ["Zr", "2g", 0, 0, 0.3343], ["Ru", "1d", 0.5, 0.5, 0.5], ["Rh", "2h", 0.5, 0.5, 0.1671]]}}, "values": {"formation_energy_eV_per_atom": -0.768, "energy_above_hull_meV_per_atom": 53, "cohesive_energy_eV_per_atom": 6.48, "band_gap_eV": 0.0, "states_at_fermi_level_per_eV_per_atom": 0.77, "unenhanced_sommerfeld_coefficient_mJ_per_K2_per_mol_of_atoms": 1.82, "density_g_per_cm3": 9.17, "volume_Å3_per_atom": 17.53, "magnetic_order": "none", "dimensions_of_bonding": 3, "is_polar": false, "nearest_neighbours_Å": {"Zr–Ru": 2.83, "Zr–Rh": 2.84}, "neighbours": {"Zr1": "8 Rh at 2.84 Å and 6 Zr (4 at 3.27 and 2 at 3.29 Å)", "Zr2": "4 Ru at 2.83 Å, 4 Rh at 2.84 Å and 6 Zr (1 at 3.26, 4 at 3.27 and 1 at 3.29 Å)", "Ru": "8 Zr at 2.83 Å, 4 Ru at 3.27 Å and 2 Rh at 3.28 Å", "Rh": "8 Zr at 2.84 Å, 5 Rh (4 at 3.27 and 1 at 3.29 Å) and 1 Ru at 3.28 Å"}, "lowest_mixture_of_other_formulas": [{"formula": "ZrRh", "space_group": "Pnma", "share_of_atoms": 0.667, "formation_energy_eV_per_atom": -0.871, "structure_is_from": "the Materials Project"}, {"formula": "ZrRu", "space_group": "Pm-3m", "share_of_atoms": 0.333, "formation_energy_eV_per_atom": -0.72, "structure_is_from": "the Materials Project"}], "energy_above_that_mixture_meV_per_atom": 53}, "notes_on_the_results": {"notes": ["No lower state came from starting with parallel or opposed spins."]}, "run_times": {"relaxation_and_ground_state": ["The learned potential PET-MAD, first guess at the structure, which DFT may not use (6 atoms): 12 s on 4 vCPUs (AMD EPYC).", "r²SCAN single point, 18 runs: from 7 s (6 atoms, 288 k-points, light settings) to 24 s (12 atoms, 144 k-points, spin-polarised, light settings) on 4 vCPUs (AMD EPYC), summing to 4.0 min.", "r²SCAN relaxation (6 atoms, 384 k-points, 11 steps): 24 s on 4 vCPUs (AMD EPYC).", "r²SCAN relaxation (6 atoms, 864 k-points, 7 steps): 11 s on 16 vCPUs (AMD EPYC).", "r²SCAN single point with band energies (6 atoms, 432 k-points, bands at 205 k-points): 22 s on 4 vCPUs (AMD EPYC).", "Together these used 23 vCPU-minutes."]}}